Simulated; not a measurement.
{"formula": "RbVP2S7", "space_group": "C2", "property": "lattice thermal conductivity", "of": {"temperature_K": 300}, "method": {"name": "the phonons' Boltzmann equation with three-phonon, four-phonon and isotope scattering but none by spins, and wave-like tunnelling between branches, on forces from r²SCAN+rVV10", "program": "The DFT code, phono3py 4.13 and FourPhonon 1.3, with our own scripts for the force constants", "known_error": "In our test of r²SCAN near 300 K on 44 crystals that are bonded in three dimensions, it lay typically 13% above single crystals' measured values and 50% above polycrystals', and one in ten was off by a factor of 2. None of those was a metal or a magnet, or held hydrogen."}, "notes": ["The crystal is taken as perfectly ordered, and any mixing of its elements on one kind of site, as in a solid solution, would usually lower the conductivity, and greatly if their masses differ widely.", "The conductivity is a mean over directions, for the perfect lattice as it is at 0 K, whether or not that survives to this temperature.", "The force constants were fitted to the forces in 70 randomly displaced supercells, with Born charges found by perturbation theory with PBEsol+U, on the crystal as relaxed in that, with a U of 2.4 eV on V.", "The forces are those of the antiferromagnetic state that was calculated, at 0 K. Heat that the spins carry is left out, and so is their scattering of phonons. That scattering would lower the lattice's part, above all where the spins are disordered. In our test at 300 K, MnF₂, MnO and MnTe, and NiO and Fe₂O₃ with a U, came out at 0.7 to 1.4 times their measured conductivities, but Cr₂O₃ at 3.4 times.", "The strongest bonds set the cubic forces' share, which says little of a loosely held atom.", "The carriers' medians are weighted by the heat that each mode carries, and that of the free path needn't be the product of the other two. These medians follow whichever modes still carry the heat, so more scattering can raise them.", "The carriers' speed along a direction is only its part that way, and the figures that name no direction are of the mean.", "Branches are counted from the lowest at each wavevector.", "The phonons' mesh has 882 wavevectors, and a listed mode's share of the heat is that of all its equivalent wavevectors together. The modes nearest Γ also stand for the longer waves that the mesh misses, so their shares, and those of the lowest frequencies, depend on the mesh. The four-phonon rates are sampled at random, so the lifetime and share of a mode that is scattered mostly that way can be far off.", "Tunnelling between branches is in the conductivity, and is left out of the shares of the heat and of the medians.", "An element's sites are numbered in the order in which the structure lists them.", "The heat capacity and the diffusivity too are the vibrations' alone.", "Wavevectors q are in the reciprocal axes of the conventional cell.", "The remaining notes are on the crystal's structure and ground state.", "Without a U, the gap in r²SCAN+rVV10 of a compound with moments on an open d shell can be several times too narrow.", "r²SCAN+rVV10 can choose the wrong magnetic order, or give one to a crystal that really has none."], "structure": {"cell": {"a": 8.589, "b": 9.572, "c": 6.431, "beta": 97.83}, "sites": [["Rb", "2a", 0, 0, 0], ["V", "2b", 0, 0.3837, 0.5], ["P", "4c", 0.198, 0.7398, 0.5851], ["S", "2b", 0, 0.875, 0.5], ["S", "4c", 0.1322, 0.5672, 0.7286], ["S", "4c", 0.1602, 0.3589, 0.2116], ["S", "4c", 0.1915, 0.221, 0.6732]], "relaxed_in": "r²SCAN+rVV10", "starting_structure": "a calculated one from the Materials Project"}, "values": {"conductivity_W_per_m_K": 0.83, "conductivity_by_axis_W_per_m_K": {"a": 1.3, "b": 0.74, "c": 0.47}, "principal_conductivities_W_per_m_K": [0.45, 0.74, 1.3], "isotopically_pure_conductivity_W_per_m_K": 0.83, "conductivity_in_100_nm_grains_W_per_m_K": 0.77, "conductivity_by_axis_within_one_100_nm_grain_W_per_m_K": {"a": 1.2, "b": 0.68, "c": 0.42}, "frequency_below_which_heat_is_carried_in_100_nm_grains_cm-1": {"50%": 53, "90%": 255}, "percent_of_heat_by_the_lowest_three_branches_in_100_nm_grains": 44, "lattice_thermal_diffusivity_mm2_per_s": 0.56, "isochoric_heat_capacity_MJ_per_m3_K": 1.49, "heat_carriers": {"median_free_path_nm": 3.8, "median_speed_km_per_s": 1.5, "median_lifetime_ps": 2.5, "percent_of_heat_capacity_that_carries_half_the_heat": 3.7}, "heat_carriers_along_the_best_direction": {"median_speed_km_per_s": 1.3, "median_lifetime_ps": 2.0, "percent_of_heat_capacity_that_carries_half_the_heat": 3.0}, "heat_carriers_along_the_worst_direction": {"median_speed_km_per_s": 1.1, "median_lifetime_ps": 3.5, "percent_of_heat_capacity_that_carries_half_the_heat": 0.76}, "frequency_below_which_heat_is_carried_cm-1": {"50%": 49, "90%": 246}, "percent_of_heat_by_frequency_cm-1": {"0 to 50": 51, "50 to 100": 22, "100 to 150": 8, "150 to 200": 4, "200 to 250": 6, "250 to 300": 7, "over 300": 3}, "percent_of_heat_by_branch": {"1": 14, "2": 20, "3": 14, "4": 11, "5": 6, "6": 7, "7 to 33": 28}, "modes_that_carry_the_most_heat": [{"branch": 2, "at": "q = (0, 1/7, 1/9)", "equivalent_wavevectors": 4, "frequency_cm-1": 18, "speed_km_per_s": 2.3, "lifetime_ps": 20, "percent_of_heat": 1.9}, {"branch": 2, "at": "q = (1/7, 0, 0)", "equivalent_wavevectors": 2, "frequency_cm-1": 16, "speed_km_per_s": 2.7, "lifetime_ps": 24, "percent_of_heat": 1.9}, {"branch": 3, "at": "q = (0, 0, 1/9)", "equivalent_wavevectors": 2, "frequency_cm-1": 19, "speed_km_per_s": 2.9, "lifetime_ps": 15, "percent_of_heat": 1.5}, {"branch": 3, "at": "q = (0, 1/7, 0)", "equivalent_wavevectors": 2, "frequency_cm-1": 21, "speed_km_per_s": 3.9, "lifetime_ps": 10, "percent_of_heat": 1.4}, {"branch": 2, "at": "q = (0, 1/7, 0)", "equivalent_wavevectors": 2, "frequency_cm-1": 15, "speed_km_per_s": 2.6, "lifetime_ps": 22, "percent_of_heat": 1.4}, {"branch": 4, "at": "q = (1/7, 1/7, 0)", "equivalent_wavevectors": 4, "frequency_cm-1": 36, "speed_km_per_s": 3.6, "lifetime_ps": 4.7, "percent_of_heat": 1.1}, {"branch": 2, "at": "q = (1/7, 1/7, −1/9)", "equivalent_wavevectors": 4, "frequency_cm-1": 22, "speed_km_per_s": 2.4, "lifetime_ps": 11, "percent_of_heat": 1.0}, {"branch": 4, "at": "q = (1/7, 1/7, −1/9)", "equivalent_wavevectors": 4, "frequency_cm-1": 40, "speed_km_per_s": 3.7, "lifetime_ps": 4.5, "percent_of_heat": 1.0}], "heat_capacity_weighted_anharmonic_linewidth_percent_of_frequency": 3.2, "cubic_forces_at_classical_thermal_displacements_percent_of_harmonic": 17, "four_phonon_percent_of_heat_carrying_phonons_scattering": 23, "tunnelling_percent_of_conductivity": 21}, "ground_state": {"method": "r²SCAN+rVV10", "program": "dft", "energy_above_hull_meV_per_atom": 0, "magnetic_order": "antiferromagnetic"}, "notes_on_the_results": {"notes": ["The direction of the lowest principal value lies 2° from the normal to a and b.", "The conductivity would be 28% higher without four-phonon scattering, and 1% lower in the relaxation-time approximation.", "Our own correction for the longest sound waves, which phono3py's mesh samples poorly, gives 6% of the conductivity.", "The grains' walls are taken to scatter every phonon. The conductivity in grains includes 0.17 W/(m K) of tunnelling, which was calculated again with the walls' scattering added to the modes' widths. The values by axis within one grain include tunnelling.", "Tunnelling isn't calculated again for the mean values without four-phonon scattering and with one isotope of each element, but is held at 0.17 W/(m K).", "By the fitted force constants, the lowest optical mode at Γ is 23 cm⁻¹, with 61% of its kinetic energy on S (29% on S4 and 17% on S2) and 34% on Rb; and the lowest mode of the waves that double the cell, at q = (1, 0, 1/2), is 24 cm⁻¹, moving the atoms mostly along b, with 78% of its kinetic energy on Rb and 18% on S. Under 40 cm⁻¹ the fit can be off by tens of cm⁻¹, and can hide a weak instability. A mode can be low because its atoms are heavy, so these shares needn't show which atom is held most loosely.", "A separate calculation of its harmonic spectrum, by frozen waves, found no imaginary mode at its own wavevectors."]}, "run_times": {"this_property": ["Drawing of randomly displaced supercells: 2 s on 4 vCPUs (AMD EPYC).", "r²SCAN+rVV10 single point, 74 runs (spin-polarised): from 28 s (66 atoms, 6 k-points) to 2.6 min (110 atoms, 9 k-points) on 16 vCPUs (AMD EPYC), summing to 80 min.", "PBEsol+U single point, 4 runs (22 atoms, spin-polarised): from 12 s (12 k-points, light settings) to 19 s (20 k-points) on 4 vCPUs (AMD EPYC), summing to 66 s.", "PBEsol+U single point (22 atoms, 84 k-points, spin-polarised): 17 s on 16 vCPUs (AMD EPYC).", "PBEsol+U search for the lowest filling of the orbitals, 2 runs (22 atoms, 6 k-points, spin-polarised, light settings): 10 to 35 s each on 4 vCPUs (AMD EPYC).", "PBEsol+U relaxation (22 atoms, 20 k-points, spin-polarised, 7 steps): 18 s on 16 vCPUs (AMD EPYC).", "PBEsol+U single point with band energies, 2 runs (22 atoms, 84 k-points, spin-polarised): 16 s (bands at 16 k-points) and 35 s (bands at 57 k-points) on 16 vCPUs (AMD EPYC).", "PBEsol+U DFPT permittivity and Born charges with their ground state (22 atoms, 54 k-points, further k-points of its own for the field's response, spin-polarised): 1.8 min on 16 vCPUs (AMD EPYC).", "phono3py and FourPhonon, phonon Boltzmann transport with three-phonon scattering and randomly sampled four-phonon processes, after a fit of force constants to given forces (11 atoms, 882 three-phonon q-points): 11 min on 16 vCPUs (Intel Xeon).", "Together these used 25 vCPU-hours."]}}